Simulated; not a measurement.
{"conductor": "Mo (bcc)", "boundary": "Σ3 (441)/(225)[1-10] asymmetric tilt boundary", "disorientation_deg": 60.0, "series": ["The resistance of grain boundaries in Mo (bcc): the misorientation of the (111) twin, on other planes through [1-10]", "The resistance of the Σ3 (441)/(225)[1-10] asymmetric tilt boundary in cubic conductors"], "method": "Landauer transmission at zero bias between two semi-infinite perfect crystals, from plane-wave PAW DFT in our DFT code, in r²SCAN, PBEsol and LAK (the meta-GGA of Lebeda, Aschebrock and Kümmel), all on one structure. The junction's potential comes from a slab of 178 atoms, with about 15 Å or more of each crystal, k-points that span 38 Å or more, a Gaussian smearing of 0.1 eV and no search for lower electronic states. In r²SCAN and PBEsol the program then solved that slab again with Fermi–Dirac occupations at 300 K, on k-points that it chose for an error of 1% in the resistance (258 inequivalent ones in r²SCAN, where the table of runs counts the first run's). Each crystal's potential comes from a bulk run of its own. The plane waves fade out smoothly around 450 eV in r²SCAN, 300 eV in PBEsol and 570 eV in LAK. The conductance per area, G, is averaged over the electrons' energies at 300 K, with the atoms at rest, and is summed over 327 inequivalent k-points in r²SCAN, which the program refined. With G₁ and G₂ the perfect crystals' ballistic conductances, the specific resistance is 1/G − (1/G₁ + 1/G₂)/2, a formula that takes the arriving electrons' directions to be randomised. 1 fΩ m² is 10⁻¹⁵ Ω m². In LAK we left out the program's second self-consistent run, at 300 K and on refined k-points.", "structure_found_by": "The clean boundary is flat, ordered and at 0 K. 1,682 trials on interatomic potentials, ranked by the learned potential PET-MAD, proposed its forms. r²SCAN relaxed the best in a periodic bicrystal, whose boundaries are about 13 Å apart, and this is the lowest that ended soundly, or the simplest that ties with it. It was then set between two perfect crystals at r²SCAN's lattice, which were held at the offset of that bicrystal's grains, and r²SCAN relaxed the 19 Å between them again, in a slab with about 7 Å or more of each.", "tests": "On 15 ordered grain boundaries in 11 conductors, 25 Å of each crystal in the slab changed the resistance by at most 0.5%. Relaxing a region about 10 Å thicker around each of those boundaries changed its resistance by at most 2%. As a second code, SIESTA with TBtrans repeated 200 of our smaller ordered boundaries in PBEsol, on the same structures and by the same formula. Of those, 95 had a guest, and 183 were drawn at random. It gave no result on 2 more. Our DFT code's whole resistance differed from SIESTA's by a median 1.3%, and by at most 20%.", "lab_check": "This method missed its lab check. As a share of what measured polycrystals show for each boundary crossed, which is itself uncertain by up to twofold, the median resistance of clean coincidence boundaries was about 90% in Al, 20% in Cu and 20% in Ni. Against less certain measurements it was about 50% in Au and 80% in Mo. Aluminium's coherent twin resisted 9 times as much as in its one measurement, in each of two programs. Earlier studies by this method missed too, as real boundaries in bulk metals resisted more than the calculated ones.", "doubts": ["Some of these results are doubtful; see the notes after them."], "results": {"r²SCAN": {"specific_resistance_fOhm_m2": 0.888, "conductance_per_fOhm_m2": 0.5795, "perfect_crystal's_ballistic_conductance_per_fOhm_m2": {"lower grain": 1.18, "upper grain": 1.21}, "percent_of_channels_reflected": {"lower grain": 50.8, "upper grain": 52.2}, "percent_that_must_reflect_for_want_of_a_channel_at_the_same_wavevector_of_this_cell": {"lower grain": 9.0, "upper grain": 12.0}, "program's_estimate_of_the_k_sum's_error_in_the_conductance_percent": 0.8}, "PBEsol": {"specific_resistance_fOhm_m2": 0.857, "conductance_per_fOhm_m2": 0.5994, "perfect_crystal's_ballistic_conductance_per_fOhm_m2": {"lower grain": 1.22, "upper grain": 1.25}, "percent_of_channels_reflected": {"lower grain": 50.7, "upper grain": 52.1}, "percent_that_must_reflect_for_want_of_a_channel_at_the_same_wavevector_of_this_cell": {"lower grain": 9.0, "upper grain": 12.0}, "program's_estimate_of_the_k_sum's_error_in_the_conductance_percent": 0.8}, "LAK": {"specific_resistance_fOhm_m2": 0.932, "conductance_per_fOhm_m2": 0.5546, "perfect_crystal's_ballistic_conductance_per_fOhm_m2": {"lower grain": 1.13, "upper grain": 1.17}, "percent_of_channels_reflected": {"lower grain": 50.9, "upper grain": 52.5}, "percent_that_must_reflect_for_want_of_a_channel_at_the_same_wavevector_of_this_cell": {"lower grain": 9.0, "upper grain": 12.0}, "program's_estimate_of_the_k_sum's_error_in_the_conductance_percent": 0.8}}, "range_across_methods_as_percent_of_their_mean": 8.4, "resistivity_that_one_such_boundary_across_a_line_every_10_nm_would_add_uOhm_cm": {"r²SCAN": 8.88, "PBEsol": 8.57, "LAK": 9.32}, "copper_calculated_likewise": {"boundary": "Σ5 (210)[001] symmetric tilt boundary", "specific_resistance_fOhm_m2": {"r²SCAN": 0.142, "PBEsol": 0.14, "LAK": 0.146}, "this_boundary's_over_that": {"r²SCAN": 6.3, "PBEsol": 6.1, "LAK": 6.4}}, "the_boundary": {"about": "In r²SCAN, for the clean boundary in the periodic bicrystal. A bond joins atoms within 3.8 Å. An atom is disturbed if its neighbours lie, as a root mean square, over a tenth of the shortest bond from their places in either grain.", "lattice_constants_A": [3.151, 3.151, 3.151], "energy_J_m2": 1.892, "excess_volume_A3_per_A2": 0.24, "repeat's_area_A2": 57.0, "the_boundary's_plane_is": "no mirror or glide plane", "disturbed_atoms_per_nm2": 33.3, "net_bonds_missing_per_nm2": 21.0, "shortest_distances_A": {"bicrystal": {"Mo–Mo": 2.45}, "bulk": {"Mo–Mo": 2.73}}}, "its_electrons": {"method": "r²SCAN", "percent_reflected_at_0.15_eV_below_the_Fermi_level_at_it_and_0.15_eV_above": [50, 51, 53], "least_and_most_Bader_charge_e": {"between_the_crystals": {"Mo": [-0.21, 0.14]}, "in_the_lower_crystal": {"Mo": 0.01}}}, "structure": {"repeat_in_the_plane_A": [[4.4559, 0.0, 0.0], [-2.2279, 12.7985, 0.0]], "lower_crystal": {"fills_the_heights_below_A": 2.696, "vectors_A": [[-4.4559, 0.0, 0.0], [-2.2279, -12.7985, 0.0], [-2.2279, -1.5513, 0.2742]], "atoms_A": [["Mo", -2.228, 12.799, 5.849]]}, "atoms_between_A": [["Mo", 0.0, 4.27, 2.841], ["Mo", 2.228, 2.724, 3.104], ["Mo", 0.0, 1.179, 3.382], ["Mo", 0.0, 12.426, 3.655], ["Mo", 2.228, 10.879, 3.929], ["Mo", 0.0, 9.327, 4.202], ["Mo", 2.228, 7.775, 4.483], ["Mo", 0.0, 6.224, 4.752], ["Mo", 2.228, 4.674, 5.025], ["Mo", 0.0, 3.117, 5.296], ["Mo", 2.228, 1.572, 5.578], ["Mo", 0.0, 0.017, 5.85], ["Mo", 0.0, 11.262, 6.119], ["Mo", 2.228, 9.714, 6.403], ["Mo", 0.0, 8.164, 6.682], ["Mo", 2.228, 6.608, 6.942], ["Mo", 0.0, 5.063, 7.224], ["Mo", 2.228, 3.503, 7.501], ["Mo", 0.0, 1.951, 7.777], ["Mo", 2.228, 0.406, 8.031], ["Mo", 2.228, 11.65, 8.319], ["Mo", 0.0, 10.086, 8.593], ["Mo", 2.228, 8.55, 8.858], ["Mo", 0.0, 6.991, 9.138], ["Mo", 2.228, 5.433, 9.418], ["Mo", 0.0, 3.894, 9.673], ["Mo", 2.228, 2.336, 9.974], ["Mo", 0.0, 0.79, 10.245], ["Mo", 0.0, 12.074, 10.402], ["Mo", 2.228, 10.459, 10.851], ["Mo", 0.0, 8.909, 11.089], ["Mo", 2.228, 7.396, 11.211], ["Mo", 0.0, 5.801, 11.675], ["Mo", 2.228, 4.237, 11.907], ["Mo", 0.0, 2.766, 12.0], ["Mo", 2.228, 1.079, 12.573], ["Mo", 0.0, 11.063, 12.642], ["Mo", 2.228, 9.159, 13.443], ["Mo", 2.228, 6.391, 13.467], ["Mo", 2.228, 11.845, 13.781], ["Mo", 0.0, 1.665, 14.197], ["Mo", 0.0, 4.474, 14.254], ["Mo", 0.0, 7.182, 14.615], ["Mo", 0.0, 9.841, 14.873], ["Mo", 0.0, 12.598, 15.166], ["Mo", 2.228, 2.513, 15.425], ["Mo", 2.228, 5.178, 15.688], ["Mo", 2.228, 7.946, 15.984], ["Mo", 2.228, 10.649, 16.243], ["Mo", 0.0, 0.555, 16.542], ["Mo", 0.0, 3.279, 16.78], ["Mo", 0.0, 5.989, 17.054], ["Mo", 0.0, 8.706, 17.342], ["Mo", 0.0, 11.411, 17.601], ["Mo", 2.228, 1.343, 17.89], ["Mo", 2.228, 4.052, 18.163], ["Mo", 2.228, 6.754, 18.424], ["Mo", 2.228, 9.479, 18.721], ["Mo", 2.228, 12.19, 18.994], ["Mo", 0.0, 2.109, 19.257], ["Mo", 0.0, 4.819, 19.538], ["Mo", 0.0, 7.532, 19.807], ["Mo", 0.0, 10.245, 20.083], ["Mo", 2.228, 0.166, 20.353], ["Mo", 2.228, 2.883, 20.632], ["Mo", 2.228, 5.6, 20.908], ["Mo", 2.228, 8.314, 21.179], ["Mo", 2.228, 11.035, 21.454]], "upper_crystal": {"fills_the_heights_above_A": 21.587, "vectors_A": [[4.4559, 0.0, 0.0], [2.2279, 12.7985, 0.0], [0.0, 2.7148, 0.2742]], "atoms_A": [["Mo", -2.228, 6.766, 18.433]]}}, "notes_on_the_results": {"doubts": ["In the transmission's longer slab r²SCAN leaves a force of 0.12 eV/Å on a relaxed atom."]}, "run_times": ["r²SCAN relaxation between two leads, in our DFT code (120 atoms): 17 s on one H200.", "r²SCAN transmission in our DFT code (178 atoms): 3,415 s on one H200.", "PBEsol transmission in our DFT code (178 atoms): 819 s on one H200.", "LAK transmission in our DFT code, 2 runs (178 atoms): 221 to 236 s each on one H200."]}